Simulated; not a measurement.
{"formula": "BaGa2O4", "space_group": "Ama2", "property": "relaxed structure and formation energy", "method": {"name": "r²SCAN", "program": "dft", "known_error": "On oxides and halides in our tests, it missed measured formation enthalpies by 0.07 eV per atom and volumes by 1% on average. Its competing phases and elements may have used one too. Put on one zero, their energies agreed within 0.13 meV per atom in nine of ten, but about one magnetic run in fifty ended in another state."}, "notes": ["A learned potential took the relaxation's first steps, and DFT finished it. No distortion of lower symmetry was looked for, except any that an order of spins or orbitals brings, so the crystal may be unstable against one.", "The hull is built from a list of measured and predicted phases of these elements, in the same method. Most of those were relaxed by a learned potential and then loosely by DFT, which in a few left the potential's cell as it was.", "A label such as O1 counts that element's sites, in the structure's order.", "The formation energy is relative to bcc Ba, α-Ga and O₂ molecules.", "The gap in r²SCAN is typically 20 to 30% too narrow, by our tests."], "values": {"formation_energy_eV_per_atom": -2.443, "energy_above_hull_meV_per_atom": 11, "cohesive_energy_eV_per_atom": 5.17, "band_gap_eV": 3.72, "gap_is_direct": true, "least_direct_gap_eV": 3.72, "density_g_per_cm3": 5.12, "volume_Å3_per_atom": 15.79, "magnetic_order": "none", "dimensions_of_bonding": 3, "is_polar": true, "nearest_neighbours_Å": {"Ga–O": 1.84, "Ba–O": 2.68}, "neighbours": {"Ba": "8 O at 2.68 to 3.18 Å [1 more O at 3.80 Å]", "Ga": "4 O at 1.84 Å [GaO₄ tetrahedron, angles 101 to 114°]", "O1": "2 Ga at 1.84 Å (132° apart) and 2 Ba at 2.85 Å", "O2": "2 Ga at 1.84 Å (144° apart) and 2 Ba at 2.78 and 2.84 Å", "O3": "2 Ga at 1.84 Å (119° apart) and 2 Ba at 2.68 and 3.18 Å"}, "shortest_distances_of_other_pairs_Å": {"Ga–Ga": 3.18, "Ba–Ga": 3.49}, "lowest_mixture_of_other_formulas": [{"formula": "Ba2Ga6O11", "space_group": "Pnnm", "share_of_atoms": 0.543, "formation_energy_eV_per_atom": -2.368, "structure_is_from": "the Materials Project"}, {"formula": "Ba3Ga4O9", "space_group": "P-1", "share_of_atoms": 0.457, "formation_energy_eV_per_atom": -2.528, "structure_is_from": "the Materials Project"}], "energy_above_that_mixture_meV_per_atom": -2}, "structure": {"cell": {"a": 8.887, "b": 9.323, "c": 5.334}, "sites": [["Ba", "4b", 0.25, 0.0035, 0], ["Ga", "8c", 0.053, 0.3276, 0.0229], ["O", "4a", 0, 0, 0.6642], ["O", "4b", 0.25, 0.3007, 0.1188], ["O", "8c", 0.0398, 0.3248, 0.6795]], "relaxed_in": "r²SCAN", "before_relaxation": {"source": "a calculated one from the Open Quantum Materials Database", "space_group": "Ama2", "cell": {"a": 8.716, "b": 9.372, "c": 5.305}, "sites": [["Ba", "4b", 0.25, 0.0081, 0], ["Ga", "8c", 0.052, 0.3272, 0.0225], ["O", "4a", 0, 0, 0.6649], ["O", "4b", 0.25, 0.2966, 0.1353], ["O", "8c", 0.0445, 0.3261, 0.6759]]}}, "notes_on_the_results": {"notes": ["Through its 8 O, Ba shares faces with 2 Ba, edges with 4 Ga, and corners with 2 Ba and 8 Ga. Through its 4 O, Ga shares edges with 2 Ba, and corners with 4 Ba and 4 Ga (Ga–O–Ga 119 to 144°).", "The crystal lies 11 meV per atom above another structure of this formula, one built by analogy with a form of BaFe₂O₄, in space group Cmc2_1. That structure has a formation energy of −2.454 eV per atom and 15.3 Å³ per atom, and is listed with 28 atoms in its primitive cell. On its own mesh of k-points, that structure's gap is 3.9 eV in r²SCAN.", "No moments survive from a start with parallel spins.", "The band gap is direct, at Γ."]}, "run_times": {"relaxation_and_ground_state": ["The learned potential PET-MAD, first guess at the structure, which DFT may not use (14 atoms): 13 s on 4 vCPUs (Intel Xeon).", "r²SCAN single point, 2 runs (14 atoms): 35 s (180 k-points) and 45 s (48 k-points, spin-polarised) on 4 vCPUs (Intel Xeon).", "r²SCAN relaxation (14 atoms, 48 k-points, 4 steps): 17 s on 4 vCPUs (AMD EPYC).", "r²SCAN single point with band energies, 2 runs (14 atoms, 48 k-points): 20 s (bands at 55 k-points) and 27 s (bands at 4 k-points) on 4 vCPUs.", "Together these used 10 vCPU-minutes."]}}